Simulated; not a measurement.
{"formula": "In2TeS5", "space_group": "P1", "property": "band gap under pressure", "method": {"name": "r²SCAN+rVV10, from cells of slightly less and more volume with the shape and atoms relaxed, at 0 K", "program": "dft", "known_error": "In our tests of r²SCAN on nine mostly stiff crystals without moments, the gap's dE/d ln V was on average 1.0 eV from the measured one and its dE/dP 7 meV per GPa, though a soft crystal's error per GPa can be many times that."}, "notes": ["The slopes leave out spin–orbit coupling, which can change them.", "The remaining notes are on the crystal's structure and ground state.", "The gap in r²SCAN+rVV10 is typically 20 to 30% too narrow, by our tests."], "caution": "Some of these results are doubtful; see the notes after them.", "structure": {"cell": {"a": 6.708, "b": 6.809, "c": 6.78, "alpha": 112.81, "beta": 98.18, "gamma": 120.93}, "sites": [["In", "1a", 0, 0, 0], ["In", "1a", 0.2799, 0.6276, 0.8817], ["Te", "1a", 0.0025, 0.5732, 0.2922], ["S", "1a", 0.2342, 0.4301, 0.4095], ["S", "1a", 0.239, 0.9212, 0.7754], ["S", "1a", 0.3258, 0.9517, 0.2963], ["S", "1a", 0.6328, 0.6148, 0.9713], ["S", "1a", 0.8805, 0.2384, 0.8499]], "relaxed_in": "r²SCAN+rVV10", "starting_structure": "a calculated one from the Alexandria database"}, "values": {"gap_slope_with_pressure_meV_per_GPa": -53.1, "gap_slope_with_log_volume_eV": 0.99, "least_direct_gap_slope_with_log_volume_eV": 1.93, "hydrostatic_bulk_modulus_GPa": 18.7}, "ground_state": {"method": "r²SCAN+rVV10", "program": "dft", "energy_above_hull_meV_per_atom": 114, "band_gap_eV": 2.0, "band_gap_with_spin_orbit_eV": 1.94, "magnetic_order": "none"}, "notes_on_the_results": {"notes": ["With 2% less and more volume (steps of 0.02 in ln V), and the shape and atoms relaxed, the pressure changes by +0.39 and −0.35 GPa, which is a bulk modulus of 18.7 GPa. Each 1% of volume changes a by 0.08%, b by 0.15% and c by 0.18%, and the angles too.", "The r²SCAN+rVV10 gap changes by −21 meV when squeezed and by +19 meV when stretched, so dE/d ln V is 0.99 eV and dE/dP is −53.1 meV per GPa.", "The least direct gap changes by −41 meV when squeezed and by +36 meV when stretched, so its dE/d ln V is 1.93 eV and its dE/dP is −103.1 meV per GPa.", "A slope of under 1 eV in the volume is within the method's error, so even its sign is unsure."]}, "run_times": {"this_property": ["r²SCAN+rVV10 relaxation in a fixed cell, 8 runs (8 atoms, 210 k-points): from 22 s (4 steps) to 58 s (8 steps) on 16 vCPUs, summing to 4.6 min.", "r²SCAN+rVV10 relaxation in a fixed cell, 3 runs (8 atoms, 210 k-points): from 76 s (6 steps) to 2.6 min (7 steps) on 4 vCPUs (Intel Xeon), summing to 6.3 min.", "r²SCAN+rVV10 single point with band energies, 3 runs (8 atoms, 48 k-points, bands at 109 k-points): 10 to 12 s each on 16 vCPUs (AMD EPYC), summing to 32 s.", "Together these used 1.8 vCPU-hours."]}}